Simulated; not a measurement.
{"formula": "CdVO3Cl", "space_group": "Pnma", "property": "dielectric response", "method": {"name": "r²SCAN perturbation theory, at 0 K", "program": "dft", "known_error": "In our tests against measurements, in r²SCAN, electronic permittivities under 5, in transition metals' compounds, were typically 10% off (4 crystals), and static ones under 20 were 4% off (85, mostly measured at room temperature)."}, "notes": ["The indices and the reflectance, at normal incidence, hold well below the gap and above the vibrations, and the polarisability is by Clausius and Mossotti's relation. A single permittivity is a mean over directions, and the single index and the reflectance follow from the mean electronic permittivity. The principal indices are listed lowest first, and the birefringence is their spread.", "Tensors have x along a and y in the plane of a and b, and a Born tensor is that of the atom at its site's listed position, with a row for each direction of the field. An element's sites are numbered in the structure's order.", "The listed frequencies are harmonic, at Γ and transverse, with each degenerate set given once. Stability away from Γ wasn't calculated.", "The remaining notes are on the crystal's structure and ground state.", "In our tests on thirteen oxides of pentavalent V, the gap in r²SCAN was from 13% narrower than the measured one to 30% wider, and more often wider."], "structure": {"cell": {"a": 15.822, "b": 3.643, "c": 6.864}, "sites": [["Cd", "4c", 0.1676, 0.25, 0.0769], ["V", "4c", 0.4962, 0.25, 0.8181], ["O", "4c", 0.0088, 0.25, 0.3953], ["O", "4c", 0.0786, 0.25, 0.822], ["O", "4c", 0.4074, 0.25, 0.6819], ["Cl", "4c", 0.2307, 0.25, 0.4401]], "relaxed_in": "r²SCAN", "starting_structure": "a calculated one from the Materials Project"}, "values": {"static_permittivity": 11.3, "electronic_permittivity": 4.0, "ionic_permittivity": 7.26, "refractive_index": 2.0, "principal_refractive_indices": [1.951, 1.967, 2.078], "birefringence": 0.127, "reflectance_below_the_gap": 0.111, "electronic_polarisability_Å3_per_formula_unit": 11.8, "static_permittivity_tensor": [[9.48, 0, 0], [0, 15.4, 0], [0, 0, 8.92]], "electronic_permittivity_tensor": [[3.81, 0, 0], [0, 4.32, 0], [0, 0, 3.87]], "born_charges_e": [{"site": "Cd", "mean": 2.73, "tensor": [[2.85, 0, 0.34], [0, 2.51, 0], [-0.11, 0, 2.82]]}, {"site": "V", "mean": 4.42, "tensor": [[3.55, 0, 0.47], [0, 6.03, 0], [0.11, 0, 3.7]]}, {"site": "O1", "mean": -2.46, "tensor": [[-0.45, 0, 0.36], [0, -4.89, 0], [0.16, 0, -2.05]]}, {"site": "O2", "mean": -1.53, "tensor": [[-2.03, 0, -1.18], [0, -0.85, 0], [-1.44, 0, -1.71]]}, {"site": "O3", "mean": -1.91, "tensor": [[-2.69, 0, -1.09], [0, -1.55, 0], [-1.32, 0, -1.47]]}, {"site": "Cl", "mean": -1.25, "tensor": [[-1.23, 0, -0.63], [0, -1.24, 0], [-0.5, 0, -1.29]]}], "infrared_active_frequencies_cm-1": [51, 54, 90, 99, 118, 129, 144, 156, 157, 159, 172, 183, 212, 241, 244, 319, 325, 326, 397, 400, 480, 590, 591, 841, 866, 997, 1044], "permittivity_that_each_adds": [0.43, 0.06, 0.09, 0.13, 0.27, 0.87, 0.62, 0.0, 0.21, 0.07, 0.04, 0.13, 0.16, 0.25, 1.33, 1.1, 0.0, 0.0, 0.0, 0.0, 0.95, 0.01, 0.19, 0.1, 0.12, 0.1, 0.02], "other_optical_frequencies_cm-1": [34, 53, 55, 69, 72, 80, 87, 92, 100, 111, 128, 140, 147, 154, 155, 158, 163, 164, 164, 210, 244, 250, 250, 255, 259, 270, 308, 309, 320, 335, 336, 424, 424, 480, 551, 551, 723, 723, 838, 840, 1008, 1010], "highest_polar_longitudinal_frequency_cm-1": 1055}, "ground_state": {"method": "r²SCAN", "program": "dft", "energy_above_hull_meV_per_atom": 4, "magnetic_order": "none"}, "notes_on_the_results": {"notes": ["Of the 7.26 that the ions add to the mean permittivity, 1.33 comes from the vibration at 244 cm⁻¹ (kinetic energy 75% O and 25% V), 1.10 from that at 319 cm⁻¹ (91% O) and 0.95 from that at 480 cm⁻¹ (92% O). The lowest vibration that adds 0.1 or more is at 51 cm⁻¹ (38% Cd, 28% V and 28% O), and adds 0.43. The polar vibrations' mean frequency, weighted by what each adds and taken over inverse squares, is 139 cm⁻¹.", "The lowest optical vibration's kinetic energy is 43% Cd, 28% V and 24% O, and the highest one's 72% O and 28% V.", "The structure's symmetry forbids piezoelectricity."]}, "run_times": {"this_property": ["r²SCAN DFPT Γ-point phonons, permittivity and Born charges with their ground state (24 atoms, 30 k-points, further k-points of its own for the field's response): 83 s on 16 vCPUs (AMD EPYC)."]}}